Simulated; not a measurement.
{"formula": "TlMnCl3", "space_group": "Pnma", "property": "electric field gradients and quadrupole couplings", "method": {"name": "r²SCAN+U+rVV10 (U = 1.7 eV on Mn)", "program": "dft", "known_error": "In our tests on 74 crystals, none a known magnet or with a U, 83 quadrupole couplings lay typically 10% from the measured ones, but small ones can be far off, and in four salts with nearly degenerate d orbitals Fe's Mössbauer splittings were mostly 1.6 to 3 times too large."}, "notes": ["The gradients are for atoms at rest. Vzz is the tensor's principal value of largest size. A coupling is the size of eQVzz/h, for the isotope's tabulated quadrupole moment Q (Stone, IAEA, INDC(NDS)-0833, 2021). A site's number counts its element's sites in the structure's order.", "Spin–orbit coupling is left out, which can move the gradients at and beside Tl. In our tests it moved some heavy elements' by next to nothing, and Bi's in Bi₂Se₃ by over half.", "We haven't compared a gradient at Tl with measurement, so the known error doesn't cover it.", "The gradients are those of the magnetic state, whose order, uneven filling of the orbitals or slight distortion can give a site a gradient or an asymmetry that the structure's symmetry forbids. Where it makes a site's atoms differ, the largest is given. An NQR line leaves out the hyperfine field of that order, which would split it.", "The remaining notes are on the crystal's structure and ground state.", "In our tests on five chlorides and bromides, the gap in r²SCAN with a U was up to 1.5 eV too narrow.", "With spin–orbit coupling a gap in r²SCAN+U+rVV10 is usually too narrow, so it needn't be nearer the real one than the gap without.", "r²SCAN+U+rVV10 can choose the wrong magnetic order, or give one to a crystal that really has none."], "caution": "Some of these results are doubtful; see the notes after them.", "values": {"sites": {"Tl": {"Vzz_1e21_V_per_m2": -4.6, "asymmetry": 0.05}, "Mn": {"Vzz_1e21_V_per_m2": 1.67, "asymmetry": 0.9, "isotope": "55Mn", "quadrupole_coupling_size_MHz": 13.3, "highest_NQR_line_MHz": 3.59}, "Cl1": {"Vzz_1e21_V_per_m2": -4.13, "asymmetry": 0.73, "Vzz_axis": "along b", "isotope": "35Cl", "quadrupole_coupling_size_MHz": 8.16, "highest_NQR_line_MHz": 4.43}, "Cl2": {"Vzz_1e21_V_per_m2": -5.65, "asymmetry": 0.6, "Vzz_axis": "at 82° to its shortest bond (to Mn)", "isotope": "35Cl", "quadrupole_coupling_size_MHz": 11.2, "highest_NQR_line_MHz": 5.91}, "Cl3": {"Vzz_1e21_V_per_m2": -1.91, "asymmetry": 0.1, "Vzz_axis": "at 77° to its shortest bond (to Mn)", "isotope": "35Cl", "quadrupole_coupling_size_MHz": 3.77, "highest_NQR_line_MHz": 1.89}}}, "structure": {"cell": {"a": 8.848, "b": 3.807, "c": 14.618}, "sites": [["Tl", "4c", 0.0643, 0.25, 0.1752], ["Mn", "4c", 0.3367, 0.25, 0.9439], ["Cl", "4c", 0.2196, 0.25, 0.7925], ["Cl", "4c", 0.3264, 0.25, 0.5022], ["Cl", "4c", 0.4758, 0.25, 0.1002]], "relaxed_in": "r²SCAN+U+rVV10 (U = 1.7 eV on Mn)", "starting_structure": "a calculated one from the Materials Project"}, "ground_state": {"method": "r²SCAN+U+rVV10", "program": "dft", "energy_above_hull_meV_per_atom": 0, "magnetic_order": "antiferromagnetic", "kind_of_order_is_decided_in_this_method": false}, "notes_on_the_results": {"notes": ["By Löwdin's projections, Cl1's p orbital along the axis of Vzz holds 1.87 electrons, and the two across it 1.82 each on average; Cl2's p orbital along the axis of Vzz holds 1.90 electrons, and the two across it 1.84 each on average; Cl3's p orbital along the axis of Vzz holds 1.88 electrons, and the two across it 1.86 each on average. These counts move charge from anions to cations, so they compare only between sites with like neighbours, and to about 0.03 electron. In our tests an imbalance of under 0.2 electron followed the gradient poorly.", "Where the asymmetry is near 1, Vzz's sign and axis say little.", "The remaining notes are on the crystal's structure and ground state.", "The magnetic order is undecided, since the lowest states are too close to rank with confidence.", "The gap depends on the order: in r²SCAN+U+rVV10 and on the same k-points, another state, with a net moment of 5.0 μB per formula unit, has a gap that is 0.15 eV narrower."]}, "run_times": {"this_property": ["r²SCAN+U+rVV10 single point with electric field gradients (20 atoms, 84 k-points, spin-polarised): 39 s on 16 vCPUs (AMD EPYC).", "r²SCAN+U+rVV10 single point (20 atoms, 84 k-points, spin-polarised): 47 s on 16 vCPUs (AMD EPYC).", "Together these used 23 vCPU-minutes."]}}